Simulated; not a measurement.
{"material": "amorphous B₀.₇Dy₀.₃O₁.₅ on Si", "family": "amorphous insulators on silicon, germanium and other cubic channels", "design": {"channel": "Si", "host": "B", "guest": "Dy", "share": 0.3, "nitrogen": 0}, "what": "one periodic stack of amorphous B₀.₇Dy₀.₃O₁.₅ and Si(001), with two interfaces", "formula": "Dy15B35O91Si88", "method": "A stack is periodic, with two abrupt interfaces on Si(001), and has no native oxide, interlayer, hydrogen or fixed charge. The insulator has just enough extra anions to take the electrons of the faces' cut bonds. The insulator was melted and quenched between the faces by the learned potential PET-MAD, with every mass set to 25 u, under restraints that keep the channel whole, its back bonds free of anions, the anions apart and the film unpolarised. Then r²SCAN relaxed it for up to about eight steps at one k-point, with the channel's inner planes held, and lined up the two sides by the potentials at their atoms. The insulator's edges are medians over 6 cells of the glass alone, which PET-MAD quenched and r²SCAN relaxed. They are from PBE0 with 1/ε∞ of exact exchange, in one snapshot of PET-MAD's zero-point and 300 K vibrations. The channel's edges are HSE06's at r²SCAN's lattice, with the valence edge raised as spin–orbit coupling raises r²SCAN's. The code is our DFT code, but for the channel's lattice and spin–orbit shift and the glass's ε∞, which are VASP's.", "check_against_measurements": {"summary": "This method failed its check, against internal photoemission from one group on 12 channels and photoemission from seven groups on silicon. Between channels, a change in the insulator's conduction edge over the channel's valence edge was 0.68 eV off (root mean square), where 0.5 was allowed and predicting no change gives 0.70. A change of insulator was 0.69 eV off for electrons, against 0.64, and 0.87 for holes, against 0.92. Without silica, both were about twice as far off as predicting no change. Against internal photoemission, the conduction edges of insulators other than silica lay 0.5 eV too low on silicon, on average, and 0.5 eV too high on germanium. Barriers for holes were 0.7 eV too high on average, and Al₂O₃'s and HfO₂'s on silicon 0.9 to 2.3 eV too high. Nine of the alloy channels weren't compared, SiGe among them. The channel's gap, which the barrier for electrons subtracts, is unchecked, as are the density, the permittivity and the bonds.", "properties": {}}, "known_limit": "Where our DFT code holds a lanthanide's 4f shell in the core, it uses pslibrary's PAW files with an added f projector. That projector was set by agreement with VASP, so a repeat in VASP isn't wholly independent.", "caveats": ["The potential feels no long-range field, and it sets where the ions near the interface end up, and so the interface's dipole. Melting eight pairs again in r²SCAN moved their mean barriers by up to 0.7 eV, and the standard errors leave that out.", "A stack has a gap if r²SCAN gives it over 0.3 eV at its one k-point. The others are averaged in, and the mean is unsound if they are the majority.", "The learned potential treated Dy as Y. DFT has Dy with its 4f shell in the core, so the edges leave out any 4f levels.", "By our own rule, a cell is partly crystallised if its cations' strongest Bragg peak is over half a perfect crystal's. Glassy ones have 0.15 to 0.4 of it, and some lie between.", "The hybrid's gaps of these glasses can miss those of real films by about 2 eV either way. Silica's is 9.9 eV against a measured 8.9 (Afanas'ev and Stesmans, 2000)."], "this_stack": {"electron_barrier_ev": 3.226, "hole_barrier_ev": 3.735, "r2scan_gap_at_one_k_point_ev": 1.123}, "mean_of_all_stacks": {"electron_barrier_ev": 2.708, "hole_barrier_ev": 4.253, "percent_with_a_gap": 100.0}, "partly_crystallised": false, "strongest_bragg_peak_of_the_cations": 0.184, "mean_atom_of_the_channel_faces": {"bonds_to_insulator_anions": 2.0, "bonds_to_insulator_cations": 0.0, "bonds_along_the_face": 0.0, "share_with_under_four_bonds": 0.0}, "largest_force_left_ev_angstrom": 0.174, "quench_ps": 14.1, "structure_from_learned_potential": {"lattice_angstrom": [[10.88, 0.0, 0.0], [0.0, 10.88, 0.0], [0.0, 0.0, 32.291]], "sites_fractional": [["Si", 0.0384, 0.0442, 0.4236], ["Si", 0.2496, 0.239, 0.4141], ["Si", 0.0185, 0.5061, 0.4252], ["Si", 0.217, 0.7261, 0.4275], ["Si", 0.5166, 0.0198, 0.4194], ["Si", 0.7243, 0.2282, 0.4252], ["Si", 0.5303, 0.529, 0.4234], ["Si", 0.7366, 0.7327, 0.4218], ["Si", 0.1271, 0.379, 0.3781], ["Si", 0.3811, 0.1213, 0.3743], ["Si", 0.1241, 0.8779, 0.3833], ["Si", 0.3745, 0.6311, 0.3843], ["Si", 0.6285, 0.3777, 0.3815], ["Si", 0.8783, 0.1322, 0.3828], ["Si", 0.6276, 0.8742, 0.3802], ["Si", 0.8775, 0.6185, 0.3815], ["Si", 0.999, 0.253, 0.3375], ["Si", 0.2489, 0.9945, 0.3369], ["Si", 0.9983, 0.7522, 0.3393], ["Si", 0.2555, 0.5043, 0.3381], ["Si", 0.5033, 0.2562, 0.3366], ["Si", 0.7561, 0.0009, 0.3389], ["Si", 0.4984, 0.7516, 0.3386], ["Si", 0.7524, 0.4991, 0.3378], ["Si", 0.125, 0.125, 0.2948], ["Si", 0.375, 0.375, 0.2948], ["Si", 0.125, 0.625, 0.2948], ["Si", 0.375, 0.875, 0.2948], ["Si", 0.625, 0.125, 0.2948], ["Si", 0.875, 0.375, 0.2948], ["Si", 0.625, 0.625, 0.2948], ["Si", 0.875, 0.875, 0.2948], ["Si", 0.0, 0.0, 0.2527], ["Si", 0.25, 0.25, 0.2527], ["Si", 0.0, 0.5, 0.2527], ["Si", 0.25, 0.75, 0.2527], ["Si", 0.5, 0.0, 0.2527], ["Si", 0.75, 0.25, 0.2527], ["Si", 0.5, 0.5, 0.2527], ["Si", 0.75, 0.75, 0.2527], ["Si", 0.125, 0.375, 0.2106], ["Si", 0.375, 0.125, 0.2106], ["Si", 0.125, 0.875, 0.2106], ["Si", 0.375, 0.625, 0.2106], ["Si", 0.625, 0.375, 0.2106], ["Si", 0.875, 0.125, 0.2106], ["Si", 0.625, 0.875, 0.2106], ["Si", 0.875, 0.625, 0.2106], ["Si", 0.0, 0.25, 0.1685], ["Si", 0.25, 0.0, 0.1685], ["Si", 0.0, 0.75, 0.1685], ["Si", 0.25, 0.5, 0.1685], ["Si", 0.5, 0.25, 0.1685], ["Si", 0.75, 0.0, 0.1685], ["Si", 0.5, 0.75, 0.1685], ["Si", 0.75, 0.5, 0.1685], ["Si", 0.125, 0.125, 0.1263], ["Si", 0.375, 0.375, 0.1263], ["Si", 0.125, 0.625, 0.1263], ["Si", 0.375, 0.875, 0.1263], ["Si", 0.625, 0.125, 0.1263], ["Si", 0.875, 0.375, 0.1263], ["Si", 0.625, 0.625, 0.1263], ["Si", 0.875, 0.875, 0.1263], ["Si", 0.0029, 0.0006, 0.0865], ["Si", 0.2491, 0.2526, 0.0836], ["Si", 0.0004, 0.4971, 0.0861], ["Si", 0.2551, 0.7456, 0.0868], ["Si", 0.5068, 0.9991, 0.083], ["Si", 0.749, 0.2459, 0.0819], ["Si", 0.5015, 0.4971, 0.0805], ["Si", 0.7477, 0.7448, 0.0838], ["Si", 0.1254, 0.3836, 0.0416], ["Si", 0.3779, 0.1283, 0.0433], ["Si", 0.1304, 0.8734, 0.0484], ["Si", 0.3704, 0.6289, 0.0404], ["Si", 0.6261, 0.367, 0.0361], ["Si", 0.8823, 0.1158, 0.0418], ["Si", 0.6296, 0.8687, 0.0391], ["Si", 0.869, 0.6081, 0.044], ["Si", 0.9892, 0.2646, 0.0028], ["Si", 0.2677, 0.9814, 0.0065], ["Si", 0.0023, 0.7428, 0.0126], ["Si", 0.2074, 0.546, 0.9997], ["Si", 0.4857, 0.2485, 0.9945], ["Si", 0.803, 0.949, 0.0021], ["Si", 0.4712, 0.7743, 0.9979], ["Si", 0.7774, 0.4673, 0.9946], ["B", 0.0688, 0.5807, 0.7358], ["O", 0.6355, 0.6801, 0.775], ["O", 0.545, 0.4535, 0.8856], ["O", 0.2475, 0.4957, 0.9536], ["O", 0.2439, 0.7725, 0.4742], ["Dy", 0.3378, 0.547, 0.7718], ["O", 0.2707, 0.1319, 0.7008], ["O", 0.1176, 0.6151, 0.4401], ["O", 0.5693, 0.1872, 0.8107], ["O", 0.4459, 0.7439, 0.5332], ["O", 0.5306, 0.1227, 0.6108], ["B", 0.432, 0.4257, 0.8716], ["B", 0.9962, 0.9487, 0.8881], ["O", 0.6704, 0.8742, 0.6273], ["O", 0.8297, 0.281, 0.8453], ["O", 0.7634, 0.2766, 0.4694], ["O", 0.5844, 0.3628, 0.6912], ["O", 0.8795, 0.3521, 0.9811], ["B", 0.9344, 0.2676, 0.7664], ["O", 0.4805, 0.4876, 0.5594], ["B", 0.5713, 0.1377, 0.773], ["O", 0.8265, 0.0354, 0.7094], ["O", 0.6647, 0.0664, 0.7579], ["O", 0.5108, 0.5613, 0.7263], ["O", 0.7332, 0.5303, 0.9535], ["O", 0.6321, 0.6332, 0.4442], ["O", 0.8138, 0.6904, 0.5152], ["B", 0.5509, 0.7014, 0.8065], ["O", 0.6552, 0.745, 0.5763], ["O", 0.4803, 0.4714, 0.4685], ["B", 0.3715, 0.4516, 0.5441], ["Dy", 0.7393, 0.0883, 0.6256], ["O", 0.7729, 0.5, 0.5421], ["O", 0.7986, 0.523, 0.8254], ["Dy", 0.5946, 0.605, 0.5261], ["O", 0.9071, 0.8428, 0.9898], ["O", 0.2884, 0.2448, 0.7785], ["O", 0.534, 0.1494, 0.9604], ["O", 0.0902, 0.2529, 0.7149], ["O", 0.101, 0.65, 0.9882], ["O", 0.5694, 0.6898, 0.8463], ["B", 0.0664, 0.5649, 0.814], ["O", 0.6151, 0.0235, 0.9071], ["O", 0.8072, 0.1998, 0.5697], ["O", 0.1898, 0.5877, 0.733], ["B", 0.4831, 0.0508, 0.5797], ["B", 0.7338, 0.6128, 0.6723], ["O", 0.9506, 0.8302, 0.8889], ["B", 0.3959, 0.2616, 0.7593], ["O", 0.1406, 0.9756, 0.5234], ["O", 0.1778, 0.5117, 0.8169], ["O", 0.9697, 0.4425, 0.4661], ["B", 0.6072, 0.1424, 0.9254], ["O", 0.9971, 0.5917, 0.8485], ["B", 0.7012, 0.3714, 0.6744], ["O", 0.2618, 0.3354, 0.6769], ["O", 0.5037, 0.7816, 0.7252], ["B", 0.7028, 0.0638, 0.7172], ["O", 0.9796, 0.5746, 0.547], ["O", 0.1504, 0.142, 0.4351], ["B", 0.7061, 0.9559, 0.9231], ["O", 0.2629, 0.779, 0.5691], ["B", 0.839, 0.7828, 0.8929], ["O", 0.3936, 0.3457, 0.9706], ["Dy", 0.8734, 0.2291, 0.9107], ["Dy", 0.2101, 0.3138, 0.8392], ["O", 0.9842, 0.8239, 0.5093], ["B", 0.3961, 0.374, 0.477], ["O", 0.4581, 0.8073, 0.604], ["O", 0.4285, 0.7293, 0.7915], ["O", 0.8165, 0.6629, 0.8811], ["O", 0.6744, 0.2352, 0.9114], ["O", 0.367, 0.0516, 0.5633], ["B", 0.9261, 0.1612, 0.5727], ["O", 0.0234, 0.3238, 0.873], ["B", 0.5741, 0.8538, 0.5904], ["B", 0.1683, 0.0644, 0.8707], ["O", 0.6963, 0.6749, 0.7063], ["O", 0.6198, 0.1221, 0.4324], ["O", 0.9285, 0.0491, 0.8946], ["B", 0.043, 0.9387, 0.501], ["Dy", 0.4498, 0.1945, 0.6695], ["O", 0.1952, 0.0502, 0.9687], ["B", 0.3872, 0.7662, 0.5714], ["O", 0.9148, 0.1452, 0.7669], ["O", 0.4719, 0.1651, 0.7459], ["Dy", 0.166, 0.1221, 0.5771], ["O", 0.0069, 0.3123, 0.8009], ["B", 0.2029, 0.2383, 0.6994], ["O", 0.3424, 0.3149, 0.4447], ["B", 0.8719, 0.59, 0.8499], ["Dy", 0.6464, 0.357, 0.8292], ["Dy", 0.2056, 0.0446, 0.7604], ["O", 0.7629, 0.6643, 0.6353], ["O", 0.7649, 0.007, 0.9572], ["O", 0.1934, 0.1034, 0.8327], ["O", 0.7344, 0.8377, 0.9094], ["Dy", 0.8787, 0.3419, 0.5165], ["O", 0.4299, 0.3768, 0.7459], ["Dy", 0.3456, 0.9145, 0.5108], ["B", 0.707, 0.7588, 0.6149], ["O", 0.0275, 0.984, 0.738], ["B", 0.9254, 0.0509, 0.7376], ["O", 0.6428, 0.4204, 0.7632], ["O", 0.5666, 0.9599, 0.5647], ["O", 0.3694, 0.3475, 0.5163], ["O", 0.0985, 0.3167, 0.6265], ["B", 0.4212, 0.8122, 0.7554], ["O", 0.515, 0.7146, 0.9559], ["O", 0.0515, 0.2112, 0.9583], ["O", 0.4044, 0.4164, 0.8309], ["O", 0.1849, 0.1502, 0.9035], ["O", 0.9823, 0.5551, 0.7068], ["B", 0.8621, 0.588, 0.5373], ["O", 0.011, 0.5957, 0.7764], ["O", 0.6288, 0.089, 0.6846], ["Dy", 0.6195, 0.6328, 0.9078], ["O", 0.4471, 0.9676, 0.4588], ["O", 0.99, 0.0027, 0.4692], ["O", 0.0129, 0.2114, 0.5453], ["B", 0.5503, 0.4336, 0.7326], ["B", 0.8743, 0.7782, 0.4931], ["O", 0.7721, 0.2842, 0.6574], ["O", 0.1207, 0.9516, 0.8803], ["O", 0.8209, 0.8096, 0.4563], ["B", 0.9501, 0.3088, 0.8391], ["B", 0.1456, 0.1348, 0.9436], ["O", 0.7624, 0.4878, 0.6782], ["O", 0.8811, 0.3521, 0.742], ["Dy", 0.1554, 0.6563, 0.529], ["O", 0.3365, 0.3877, 0.899], ["O", 0.9639, 0.0798, 0.6026], ["B", 0.329, 0.4085, 0.9415], ["Dy", 0.8082, 0.5437, 0.7553], ["O", 0.2629, 0.5097, 0.5477], ["O", 0.3369, 0.9, 0.7564], ["B", 0.5811, 0.6767, 0.732], ["B", 0.2178, 0.3034, 0.6364], ["O", 0.3678, 0.8824, 0.9893], ["Dy", 0.9669, 0.369, 0.6772], ["O", 0.2984, 0.2329, 0.615]]}, "structure_after_r2scan": {"lattice_angstrom": [[10.88, 0.0, 0.0], [0.0, 10.88, 0.0], [0.0, 0.0, 32.291]], "sites_fractional": [["Si", 0.0363, 0.0448, 0.4196], ["Si", 0.2486, 0.2385, 0.4128], ["Si", 0.0171, 0.5056, 0.4227], ["Si", 0.2154, 0.7253, 0.425], ["Si", 0.518, 0.0205, 0.4175], ["Si", 0.7251, 0.2291, 0.4239], ["Si", 0.5263, 0.5297, 0.4218], ["Si", 0.732, 0.7311, 0.419], ["Si", 0.1272, 0.3786, 0.3772], ["Si", 0.3805, 0.1214, 0.3737], ["Si", 0.1234, 0.8776, 0.3818], ["Si", 0.3726, 0.6314, 0.3829], ["Si", 0.6268, 0.3779, 0.3813], ["Si", 0.8767, 0.1342, 0.3809], ["Si", 0.6264, 0.8747, 0.3786], ["Si", 0.8753, 0.6174, 0.3805], ["Si", 0.9996, 0.2533, 0.3364], ["Si", 0.249, 0.9949, 0.3362], ["Si", 0.9974, 0.7511, 0.3384], ["Si", 0.2548, 0.5036, 0.3372], ["Si", 0.5029, 0.2559, 0.3361], ["Si", 0.7557, 0.0013, 0.3378], ["Si", 0.4979, 0.7513, 0.3375], ["Si", 0.7506, 0.498, 0.337], ["Si", 0.125, 0.125, 0.2948], ["Si", 0.375, 0.375, 0.2948], ["Si", 0.125, 0.625, 0.2948], ["Si", 0.375, 0.875, 0.2948], ["Si", 0.625, 0.125, 0.2948], ["Si", 0.875, 0.375, 0.2948], ["Si", 0.625, 0.625, 0.2948], ["Si", 0.875, 0.875, 0.2948], ["Si", 0.0, 0.0, 0.2527], ["Si", 0.25, 0.25, 0.2527], ["Si", 0.0, 0.5, 0.2527], ["Si", 0.25, 0.75, 0.2527], ["Si", 0.5, 0.0, 0.2527], ["Si", 0.75, 0.25, 0.2527], ["Si", 0.5, 0.5, 0.2527], ["Si", 0.75, 0.75, 0.2527], ["Si", 0.125, 0.375, 0.2106], ["Si", 0.375, 0.125, 0.2106], ["Si", 0.125, 0.875, 0.2106], ["Si", 0.375, 0.625, 0.2106], ["Si", 0.625, 0.375, 0.2106], ["Si", 0.875, 0.125, 0.2106], ["Si", 0.625, 0.875, 0.2106], ["Si", 0.875, 0.625, 0.2106], ["Si", 0.0, 0.25, 0.1685], ["Si", 0.25, 0.0, 0.1685], ["Si", 0.0, 0.75, 0.1685], ["Si", 0.25, 0.5, 0.1685], ["Si", 0.5, 0.25, 0.1685], ["Si", 0.75, 0.0, 0.1685], ["Si", 0.5, 0.75, 0.1685], ["Si", 0.75, 0.5, 0.1685], ["Si", 0.125, 0.125, 0.1263], ["Si", 0.375, 0.375, 0.1263], ["Si", 0.125, 0.625, 0.1263], ["Si", 0.375, 0.875, 0.1263], ["Si", 0.625, 0.125, 0.1263], ["Si", 0.875, 0.375, 0.1263], ["Si", 0.625, 0.625, 0.1263], ["Si", 0.875, 0.875, 0.1263], ["Si", 0.002, 0.0015, 0.0865], ["Si", 0.2481, 0.2542, 0.0834], ["Si", 0.9982, 0.499, 0.0857], ["Si", 0.2524, 0.7481, 0.0867], ["Si", 0.5057, 0.0003, 0.083], ["Si", 0.7475, 0.2467, 0.0819], ["Si", 0.4995, 0.4982, 0.0806], ["Si", 0.7466, 0.7453, 0.0834], ["Si", 0.1242, 0.386, 0.0409], ["Si", 0.375, 0.1284, 0.0429], ["Si", 0.1276, 0.8753, 0.0477], ["Si", 0.3674, 0.6303, 0.0404], ["Si", 0.6231, 0.3677, 0.0359], ["Si", 0.8808, 0.1168, 0.0417], ["Si", 0.628, 0.8704, 0.0387], ["Si", 0.8666, 0.6094, 0.0429], ["Si", 0.9875, 0.2657, 0.0029], ["Si", 0.265, 0.9825, 0.0057], ["Si", 0.9988, 0.7459, 0.0115], ["Si", 0.203, 0.5512, 0.9994], ["Si", 0.4812, 0.2501, 0.9946], ["Si", 0.8007, 0.9519, 0.0015], ["Si", 0.4671, 0.7772, 0.9988], ["Si", 0.7745, 0.4662, 0.9942], ["B", 0.0563, 0.5856, 0.7394], ["O", 0.6256, 0.6854, 0.7781], ["O", 0.5328, 0.4571, 0.8873], ["O", 0.2444, 0.5006, 0.9533], ["O", 0.2442, 0.7698, 0.472], ["Dy", 0.3262, 0.5494, 0.7751], ["O", 0.2704, 0.1395, 0.7014], ["O", 0.1152, 0.6157, 0.4376], ["O", 0.5644, 0.1925, 0.8142], ["O", 0.4426, 0.7614, 0.5333], ["O", 0.4998, 0.1415, 0.6137], ["B", 0.4211, 0.427, 0.8729], ["B", 0.9847, 0.9538, 0.8857], ["O", 0.655, 0.8722, 0.6326], ["O", 0.8262, 0.2825, 0.8456], ["O", 0.7667, 0.2758, 0.4682], ["O", 0.5746, 0.369, 0.6937], ["O", 0.8762, 0.3506, 0.9803], ["B", 0.9381, 0.2731, 0.7677], ["O", 0.4748, 0.4956, 0.5585], ["B", 0.5706, 0.1517, 0.7755], ["O", 0.8295, 0.0582, 0.709], ["O", 0.6723, 0.0962, 0.7587], ["O", 0.5035, 0.5674, 0.7291], ["O", 0.7309, 0.5238, 0.9516], ["O", 0.6273, 0.6347, 0.4419], ["O", 0.8011, 0.6996, 0.5162], ["B", 0.5383, 0.7045, 0.809], ["O", 0.6427, 0.7529, 0.5787], ["O", 0.4739, 0.4756, 0.467], ["B", 0.3683, 0.4561, 0.5418], ["Dy", 0.7186, 0.0953, 0.6225], ["O", 0.761, 0.5034, 0.5386], ["O", 0.7892, 0.5236, 0.8282], ["Dy", 0.5861, 0.6156, 0.5257], ["O", 0.9039, 0.8458, 0.9878], ["O", 0.2762, 0.2531, 0.7789], ["O", 0.53, 0.1569, 0.9586], ["O", 0.0829, 0.2561, 0.7011], ["O", 0.0979, 0.6547, 0.9866], ["O", 0.5544, 0.6907, 0.8487], ["B", 0.0571, 0.5675, 0.8174], ["O", 0.6108, 0.0295, 0.906], ["O", 0.7894, 0.2082, 0.5688], ["O", 0.1776, 0.5854, 0.7356], ["B", 0.4666, 0.0595, 0.5832], ["B", 0.7223, 0.6178, 0.6759], ["O", 0.9356, 0.8371, 0.8837], ["B", 0.3857, 0.2686, 0.7613], ["O", 0.134, 0.9726, 0.5161], ["O", 0.169, 0.5151, 0.8198], ["O", 0.9698, 0.4401, 0.4636], ["B", 0.6011, 0.1489, 0.9234], ["O", 0.9873, 0.591, 0.8519], ["B", 0.6894, 0.3784, 0.6758], ["O", 0.2632, 0.3188, 0.6624], ["O", 0.4958, 0.7882, 0.7279], ["B", 0.7073, 0.0847, 0.7179], ["O", 0.9695, 0.5718, 0.5407], ["O", 0.1487, 0.1401, 0.4331], ["B", 0.6996, 0.9617, 0.9233], ["O", 0.2529, 0.7872, 0.5662], ["B", 0.8271, 0.7885, 0.8925], ["O", 0.3851, 0.3459, 0.9716], ["Dy", 0.8669, 0.2326, 0.912], ["Dy", 0.2025, 0.3149, 0.8416], ["O", 0.9764, 0.8236, 0.5058], ["B", 0.3936, 0.3754, 0.476], ["O", 0.4438, 0.8189, 0.6045], ["O", 0.4162, 0.7329, 0.7932], ["O", 0.8051, 0.6673, 0.8822], ["O", 0.6656, 0.2418, 0.9073], ["O", 0.3567, 0.046, 0.5638], ["B", 0.904, 0.1583, 0.5711], ["O", 0.0167, 0.3285, 0.8748], ["B", 0.5638, 0.8625, 0.5949], ["B", 0.1598, 0.0666, 0.8697], ["O", 0.6884, 0.6829, 0.7095], ["O", 0.6208, 0.1227, 0.4306], ["O", 0.9193, 0.055, 0.8932], ["B", 0.0334, 0.9363, 0.4951], ["Dy", 0.4507, 0.2029, 0.6756], ["O", 0.1947, 0.0491, 0.9667], ["B", 0.3774, 0.7798, 0.5706], ["O", 0.95, 0.1492, 0.765], ["O", 0.4668, 0.1731, 0.7496], ["Dy", 0.1397, 0.0887, 0.5747], ["O", 0.0041, 0.3219, 0.8026], ["B", 0.1992, 0.2386, 0.6894], ["O", 0.3409, 0.3127, 0.4442], ["B", 0.8624, 0.5916, 0.8527], ["Dy", 0.6416, 0.3594, 0.8345], ["Dy", 0.1959, 0.0521, 0.7599], ["O", 0.7442, 0.6613, 0.6373], ["O", 0.7605, 0.0132, 0.9568], ["O", 0.1847, 0.1068, 0.8316], ["O", 0.7251, 0.8421, 0.9104], ["Dy", 0.8785, 0.3468, 0.5153], ["O", 0.4177, 0.3827, 0.746], ["Dy", 0.3375, 0.9193, 0.5069], ["B", 0.6907, 0.7592, 0.6181], ["O", 0.0298, 0.9818, 0.7306], ["B", 0.9362, 0.0591, 0.7337], ["O", 0.6311, 0.4226, 0.7665], ["O", 0.5682, 0.9786, 0.5737], ["O", 0.3701, 0.3497, 0.5156], ["O", 0.0829, 0.4053, 0.6284], ["B", 0.4109, 0.8176, 0.7574], ["O", 0.5093, 0.7157, 0.9566], ["O", 0.0484, 0.2109, 0.958], ["O", 0.3946, 0.4191, 0.832], ["O", 0.1792, 0.1513, 0.9024], ["O", 0.966, 0.5653, 0.7111], ["B", 0.8505, 0.5907, 0.5343], ["O", 0.001, 0.6012, 0.7802], ["O", 0.6283, 0.0988, 0.6857], ["Dy", 0.6118, 0.6327, 0.9099], ["O", 0.4489, 0.9678, 0.4571], ["O", 0.9791, 0.9999, 0.464], ["O", 0.9942, 0.1949, 0.5432], ["B", 0.5403, 0.4401, 0.7356], ["B", 0.8638, 0.7798, 0.4915], ["O", 0.7562, 0.2957, 0.6553], ["O", 0.109, 0.9548, 0.8782], ["O", 0.8122, 0.8073, 0.4545], ["B", 0.9454, 0.3142, 0.8405], ["B", 0.1418, 0.1348, 0.943], ["O", 0.7503, 0.4934, 0.6832], ["O", 0.8751, 0.3514, 0.744], ["Dy", 0.1476, 0.6593, 0.5259], ["O", 0.3277, 0.3839, 0.8999], ["O", 0.9342, 0.0742, 0.6016], ["B", 0.3219, 0.4091, 0.9425], ["Dy", 0.7984, 0.5446, 0.7584], ["O", 0.2607, 0.5172, 0.5421], ["O", 0.3268, 0.9057, 0.7578], ["B", 0.5731, 0.6833, 0.7352], ["B", 0.182, 0.3332, 0.6257], ["O", 0.3658, 0.8855, 0.9878], ["Dy", 0.9515, 0.3875, 0.6759], ["O", 0.2101, 0.2518, 0.596]]}, "definitions": "The barrier for holes is the channel's valence edge less the insulator's, and that for electrons is the insulator's conduction edge less the channel's. By our own rule, the glass's valence edge passes over one filled level for every 20 anions, which in oxides usually puts it 0.2 to 0.7 eV under the highest, and with nitrogen can put it further. Its conduction edge passes over up to as many empty levels that are spread over fewer than ten atoms.", "run_times": ["r²SCAN and HSE06 on the channel's crystal in our DFT code (8 atoms): 26 s on 16 vCPUs (Intel Xeon).", "melt, quench and vibrations of the glass with PET-MAD, 6 runs (125 atoms): 1,876 to 4,051 s each on 4 vCPUs (AMD EPYC, Intel Xeon).", "r²SCAN relaxation of the glass in our DFT code, 6 runs (125 atoms): 214 to 1,326 s each on 16 vCPUs (AMD EPYC, Intel Xeon).", "levels of the glass in our DFT code, once with HSE06 and twice with dielectric-dependent PBE0, 6 runs (125 atoms): 291 to 507 s each on 16 vCPUs (AMD EPYC, Intel Xeon).", "melt and quench of the insulator on the channel with PET-MAD, 10 runs (229 atoms): 967 to 2,724 s each on 16 vCPUs (AMD EPYC, Intel Xeon).", "r²SCAN relaxation of the stack in our DFT code, 10 runs (229 atoms): 106 to 432 s each on 16 vCPUs (AMD EPYC, Intel Xeon)."]}